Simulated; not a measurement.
{"formula": "Hf2ZrIrCu2Al3", "space_group": "Amm2", "property": "orbital make-up of the electronic states", "method": {"name": "r²SCAN, with Löwdin's projections of the states", "program": "our DFT code", "known_error": "In our tests on 61 crystals, our DFT code and VASP agreed within 0.05 eV on a centre and 1 point on a share nine times in ten, but another choice of orbitals often changes a share by 10 to 60% of itself, and typically moves a centre by 0.1 eV, or by 0.3 for an early metal's d and 0.7 for a metal's p."}, "notes": ["Our DFT code projects the states on free atoms' orbitals, made orthogonal by Löwdin's method, and our own script averages over energy, so counts and shares are approximate.", "A shell's centre is the mean energy of the middle 80% of its filled states, over all its element's atoms, and its marks are the means around their 10% and 90% points. Its count includes its share of the bonds, so a formally empty shell has one too.", "Energies are from the Fermi level, and states are counted down to −12 eV, or −17 for Hf 5d, Zr 4d and Al 3p. A shell may have gaps between its marks, so its centre is a mean and needn't be a level. Weight in a distant band can pull a mark far out, and the centre too.", "Densities of states are of both spins, and are converged to about 5%, except beside narrow peaks and in dips. Those at the Fermi level are averaged over about 0.1 eV, so beside a steep edge they take in its tail.", "The rest of the states lies in shells that aren't named, such as most elements' outer s, or in no orbital, as between the atoms. Most metals' empty p shells aren't projected on, so their neighbours' counts and shares take in part of that weight.", "These states are calculated without spin–orbit coupling, which would split Hf 5d and Ir 5d."], "values": {"filled_shells": {"Hf 5d": {"electrons_per_atom": 3.0, "centre_eV": -2.12, "lower_mark_eV": -5.2, "upper_mark_eV": -0.3}, "Zr 4d": {"electrons_per_atom": 3.1, "centre_eV": -1.94, "lower_mark_eV": -4.9, "upper_mark_eV": -0.3}, "Ir 5d": {"electrons_per_atom": 8.1, "centre_eV": -3.3, "lower_mark_eV": -5.0, "upper_mark_eV": -1.5}, "Cu 3d": {"electrons_per_atom": 9.6, "centre_eV": -3.54, "lower_mark_eV": -4.2, "upper_mark_eV": -2.8}, "Al 3p": {"electrons_per_atom": 2.5, "centre_eV": -3.08, "lower_mark_eV": -6.6, "upper_mark_eV": -0.4}}, "states_at_the_fermi_level_per_eV_per_atom": 0.65, "mean_states_per_eV_per_atom_in_ranges_from_the_fermi_level": {"−1.5 to 0 eV": 0.72, "−0.3 to 0 eV": 0.79, "0 to 0.3 eV": 0.43, "0 to 1.5 eV": 0.41}, "shares_at_the_fermi_level_percent": {"Hf 5d": 37, "Al 3p": 22, "Zr 4d": 18, "Ir 5d": 7, "Cu 3d": 6, "the rest": 9}, "states_at_the_fermi_level_per_eV_per_atom_of_its_element": {"Hf 5d": 1.07, "Zr 4d": 1.08, "Ir 5d": 0.42, "Cu 3d": 0.19, "Al 3p": 0.42}}, "structure": {"cell": {"a": 4.069, "b": 11.307, "c": 6.488}, "sites": [["Hf", "4d", 0, 0.2095, 0], ["Zr", "2a", 0, 0, 0.3697], ["Ir", "2a", 0, 0, 0.7945], ["Cu", "4e", 0.5, 0.1685, 0.2897], ["Al", "2b", 0.5, 0, 0.0378], ["Al", "4e", 0.5, 0.123, 0.6666]], "relaxed_in": "r²SCAN", "starting_structure": "a calculated one from the Open Quantum Materials Database"}, "ground_state": {"method": "r²SCAN", "program": "our DFT code", "energy_above_hull_meV_per_atom": 2, "magnetic_order": "none"}, "notes_on_the_results": {"notes": ["Within 1.5 eV of the Fermi level the density of states, per eV and atom and averaged over about 0.1 eV, is highest (0.91) at −0.50 eV. It stays above half of that from −1.33 to +0.13 eV. Within 1.5 eV of the Fermi level it is lowest (0.21) at +0.80 eV."]}, "run_times": {"this_property": ["Our DFT code, r²SCAN single point with density of states (9 atoms, 441 k-points, 2,304-point k-mesh for the density of states): 50 s on 16 vCPUs (AMD EPYC)."]}}